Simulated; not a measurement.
{"formula": "Tb2Au5F21", "space_group": "P-1", "property": "Bader charges", "method": {"name": "r²SCAN, with Bader's analysis of the density", "program": "our DFT code", "known_error": "In our tests on ten compounds of lanthanides with 4f in the core, our DFT code's charge on the lanthanide was 0.03 to 0.08 e higher than VASP's, and no other element's differed by more."}, "notes": ["Sites are numbered by element in the order of the structure's list, and are given only where an element's atoms differ by 0.05 e or more.", "A Bader charge is not an oxidation state: in a salt it's usually smaller, and in an alloy it also counts how the atoms share the space.", "Our own script averages the atoms' charges, and gives any maximum of the density on a bond between two like atoms of a non-metal or metalloid to those atoms.", "The values leave out spin–orbit coupling.", "The remaining notes are on the crystal's structure and ground state.", "Tb is calculated as trivalent, with its 4f electrons held in the core, so their moment and levels are left out. Its PAW file is pslibrary's, regenerated with an added f projector that was set by agreement with VASP.", "Tb's filled 4f level can really lie above the anions' bands, and narrow the gap greatly.", "The gap in r²SCAN is usually too narrow, unless a real 4f level lies inside it.", "With spin–orbit coupling a gap in r²SCAN is usually too narrow, so it needn't be nearer the real one than the gap without.", "The ground state's values with spin–orbit coupling are our DFT code's without it, plus the changes that VASP finds in r²SCAN, since our DFT code can't add it with our PAW files that hold 4f electrons in the core."], "caution": "The crystal's structure or ground state is in some doubt; see the notes after the results.", "values": {"mean_charges_e": {"Tb": 2.44, "Au": 1.59, "F": -0.61}, "charges_of_unlike_sites_e": {"F1": -0.77, "F2": -0.77, "F3": -0.62, "F4": -0.61, "F5": -0.61, "F6": -0.6, "F7": -0.62, "F8": -0.62, "F9": -0.61, "F10": -0.6, "F11": -0.59, "F12": -0.6, "F13": -0.57, "F14": -0.56, "F15": -0.63, "F16": -0.64, "F17": -0.54, "F18": -0.55, "F19": -0.62, "F20": -0.64, "F21": -0.59, "F22": -0.61}, "mean_basin_volumes_Å3": {"Tb": 12.7, "Au": 18.5, "F": 13.9}}, "structure": {"cell": {"a": 7.848, "b": 9.049, "c": 11.883, "alpha": 89.11, "beta": 87.04, "gamma": 87.2}, "sites": [["Tb", "2i", 0.1661, 0.1834, -0.0026], ["Tb", "2i", 0.1782, 0.3117, 0.4942], ["Au", "2i", 0.0576, 0.5077, 0.7876], ["Au", "2i", 0.0606, 0.9813, 0.7007], ["Au", "2i", 0.3152, 0.7209, 0.4052], ["Au", "2i", 0.3363, 0.7759, 0.0938], ["Au", "2i", 0.471, 0.7487, 0.7616], ["F", "1a", 0, 0, 0], ["F", "1g", 0, 0.5, 0.5], ["F", "2i", 0.0073, 0.1409, 0.4201], ["F", "2i", 0.0727, 0.398, 0.0891], ["F", "2i", 0.0836, 0.1207, 0.1889], ["F", "2i", 0.0937, 0.3848, 0.3103], ["F", "2i", 0.0736, 0.7239, 0.3753], ["F", "2i", 0.0995, 0.7322, 0.0735], ["F", "2i", 0.1455, 0.1086, 0.8115], ["F", "2i", 0.2006, 0.4153, 0.6686], ["F", "2i", 0.2052, 0.0835, 0.592], ["F", "2i", 0.2033, 0.3983, 0.8892], ["F", "2i", 0.2854, 0.7154, 0.8674], ["F", "2i", 0.3153, 0.7396, 0.6444], ["F", "2i", 0.3256, 0.9661, 0.0138], ["F", "2i", 0.3357, 0.5089, 0.4432], ["F", "2i", 0.3039, 0.9231, 0.3602], ["F", "2i", 0.3556, 0.5938, 0.1761], ["F", "2i", 0.3477, 0.2116, 0.3511], ["F", "2i", 0.3788, 0.2425, 0.1121], ["F", "2i", 0.4281, 0.1859, 0.884], ["F", "2i", 0.4458, 0.2682, 0.565]], "relaxed_in": "r²SCAN", "starting_structure": "a measured one from the Crystallography Open Database"}, "ground_state": {"method": "r²SCAN", "program": "our DFT code", "energy_above_hull_meV_per_atom": 0, "magnetic_order_without_4f_moments": "none"}, "notes_on_the_results": {"notes": ["The basins leave out 3% of the cell, where the density is under 0.001 electrons per bohr³.", "The remaining notes are on the crystal's structure and ground state.", "The ground state's band edges weren't searched for again with spin–orbit coupling, so its gap with that may be too wide."]}, "run_times": {"this_property": ["Our DFT code, r²SCAN single point with Bader charges (56 atoms, 48 k-points): 71 s on 16 vCPUs (AMD EPYC)."]}}